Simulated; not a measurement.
{"formula": "C18H15F3O2S2", "space_group": "P-1", "property": "orbital make-up of the electronic states", "method": {"name": "r²SCAN+rVV10, with Löwdin's projections of the states", "program": "our DFT code", "known_error": "In our tests on 61 crystals, our DFT code and VASP agreed within 0.05 eV on a centre and 1 point on a share nine times in ten, but another choice of orbitals often changes a share by 10 to 60% of itself, and typically moves a centre by 0.1 eV, or by 0.3 for an early metal's d and 0.7 for a metal's p."}, "notes": ["Our DFT code projects the states on free atoms' orbitals, made orthogonal by Löwdin's method, and our own script averages over energy, so counts and shares are approximate.", "A shell's centre is the mean energy of the middle 80% of its filled states, over all its element's atoms, and its marks are the means around their 10% and 90% points. Its count includes its share of the bonds, so a formally empty shell has one too.", "Energies are from the valence-band top, and states are counted down to −12 eV. A shell may have gaps between its marks, so its centre is a mean and needn't be a level. Weight in a distant band can pull a mark far out, and the centre too.", "The shares of the highest filled and the lowest empty state are means over any states that are degenerate with them. Those within 0.3 eV can differ, since a flatter band nearby can outweigh that state.", "The rest of the states lies in shells that aren't named, such as most elements' outer s, or in no orbital, as between the atoms.", "The remaining notes are on the crystal's structure and ground state.", "In a crystal of molecules, the gap in r²SCAN+rVV10 was typically 35 to 45% narrower than by G₀W₀ in our tests."], "caution": "Some of these results are doubtful; see the notes after them.", "structure": {"cell": {"a": 7.251, "b": 9.967, "c": 12.319, "alpha": 103.74, "beta": 107.89, "gamma": 94.78}, "sites": [["C", "2i", 0.1015, 0.3263, 0.36], ["C", "2i", 0.089, 0.4792, 0.665], ["C", "2i", 0.086, 0.6229, 0.6912], ["C", "2i", 0.1932, 0.9566, 0.1247], ["C", "2i", 0.2364, 0.9836, 0.5294], ["C", "2i", 0.2547, 0.4278, 0.7184], ["C", "2i", 0.242, 0.9434, 0.4151], ["C", "2i", 0.2264, 0.4062, 0.0089], ["C", "2i", 0.2556, 0.7172, 0.7691], ["C", "2i", 0.2583, 0.9416, 0.9155], ["C", "2i", 0.2681, 0.872, 0.8009], ["C", "2i", 0.2919, 0.9538, 0.728], ["C", "2i", 0.3048, 0.9044, 0.6088], ["C", "2i", 0.3224, 0.8258, 0.3794], ["C", "2i", 0.4215, 0.5205, 0.8008], ["C", "2i", 0.3857, 0.786, 0.5722], ["C", "2i", 0.4212, 0.6645, 0.8236], ["C", "2i", 0.396, 0.7485, 0.4585], ["H", "2i", 0.0411, 0.5936, 0.3959], ["H", "2i", 0.1349, 1.044, 0.0955], ["H", "2i", 0.1157, 0.4506, -0.0477], ["H", "2i", 0.09, 0.9033, 0.1552], ["H", "2i", 0.1768, 0.0763, 0.5578], ["H", "2i", 0.1871, 1.0062, 0.3554], ["H", "2i", 0.1548, 0.3317, 0.0415], ["H", "2i", 0.2532, 0.3156, 0.6988], ["H", "2i", 0.3131, 0.3554, 0.958], ["H", "2i", 0.2948, 0.1138, 0.8457], ["H", "2i", 0.3342, -0.0054, 0.1958], ["H", "2i", 0.331, 0.7948, 0.2908], ["H", "2i", 0.445, 0.7253, 0.6328], ["H", "2i", 0.4622, 0.6585, 0.4315], ["H", "2i", 0.4506, 0.2609, 0.1154], ["O", "2i", 0.2717, 0.0711, 0.9531], ["O", "2i", 0.3027, 0.092, 0.7629], ["S", "2i", 0.2177, 0.8304, 0.001], ["S", "2i", 0.3809, 0.5529, 0.1279], ["F", "2i", 0.089, 0.245, 0.432], ["F", "2i", 0.1595, 0.2476, 0.2743], ["F", "2i", 0.2517, 0.4321, 0.4246]], "relaxed_in": "r²SCAN+rVV10", "starting_structure": "a measured one from the Crystallography Open Database"}, "values": {"filled_shells": {"C 2p": {"electrons_per_atom": 2.7, "centre_eV": -5.17, "lower_mark_eV": -9.7, "upper_mark_eV": -1.3}, "H 1s": {"electrons_per_atom": 0.6, "centre_eV": -5.87, "lower_mark_eV": -10.2, "upper_mark_eV": -3.2}, "O 2p": {"electrons_per_atom": 4.6, "centre_eV": -4.69, "lower_mark_eV": -8.7, "upper_mark_eV": -1.2}, "S 3p": {"electrons_per_atom": 3.9, "centre_eV": -2.73, "lower_mark_eV": -6.5, "upper_mark_eV": -0.1}, "F 2p": {"electrons_per_atom": 5.1, "centre_eV": -6.37, "lower_mark_eV": -9.8, "upper_mark_eV": -4.5}}, "shares_within_0.3_eV_of_the_valence_band_top_percent": {"S 3p": 57, "C 2p": 36, "H 1s": 3, "O 2p": 1, "F 2p": 1, "the rest": 1}, "shares_within_0.3_eV_of_the_conduction_band_bottom_percent": {"C 2p": 72, "O 2p": 17, "S 3p": 6, "H 1s": 1, "the rest": 4}, "shares_of_the_highest_filled_state_percent": {"S 3p": 57, "C 2p": 37, "H 1s": 3, "F 2p": 1, "O 2p": 1, "the rest": 1}, "shares_of_the_lowest_empty_state_percent": {"C 2p": 71, "O 2p": 17, "S 3p": 6, "H 1s": 1, "the rest": 5}}, "ground_state": {"method": "r²SCAN+rVV10", "program": "our DFT code", "energy_above_hull_meV_per_atom": 206, "magnetic_order": "none"}, "notes_on_the_results": {"notes": ["What a shell has below the lowest energy that is counted, as in the 2s bands of N, O and F, is left out, so its count can be short. That limit may run through a band here, so the marks and centres of H 1s may depend on it.", "The remaining notes are on the crystal's structure and ground state.", "Its volume ends 8% smaller than in the measured structure from which it began. The calculation leaves out thermal and zero-point expansion."]}, "run_times": {"this_property": ["Our DFT code, r²SCAN+rVV10 single point with density of states (80 atoms, 36 k-points, 240-point k-mesh for the density of states): 6.2 min on 16 vCPUs (Intel Xeon)."]}}